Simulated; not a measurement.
{"formula": "MnS2", "space_group": "Pa-3", "property": "relaxed structure and ground state", "method": {"name": "PBE", "program": "VASP 6.6.1", "in_general": "The crystal is relaxed with density functional theory in VASP, a plane-wave PAW code, using PBE, a GGA functional, with spin. DFT starts from a learned potential's guess (PET-MAD or PET-OMat) where that lies near the starting structure, and from the starting structure too where the guess goes far. A few collinear magnetic orders are tried wherever a moment survives, and the relaxation keeps the starting symmetry unless such an order lowers it. All this is at 0 K, for perfectly ordered crystals, without zero-point energy, spin–orbit coupling, a Hubbard U or long-range dispersion forces. VASP gives the energies, forces and stresses, and our own optimiser moves the atoms and the cell, with the stress corrected for the finite cutoff."}, "caution": "Some of these results are doubtful; see the notes after them.", "structure": {"cell": {"a": 5.995}, "sites": [["Mn", "4a", 0, 0, 0], ["S", "8c", 0.3983, 0.3983, 0.3983]], "relaxed_in": "PBE", "starting_structure": "a measured one from the Crystallography Open Database", "before_relaxation": {"space_group": "Pa-3", "cell": {"a": 6.097}, "sites": [["Mn", "4a", 0, 0, 0], ["S", "8c", 0.4012, 0.4012, 0.4012]]}}, "values": {"volume_Å3_per_atom": 17.96, "density_g_per_cm3": 3.67, "formation_energy_eV_per_atom": -0.342, "band_gap_eV": 0.27, "least_direct_gap_eV": 0.47, "magnetic_order": "antiferromagnetic", "net_spin_moment_μB_per_formula_unit": 0.0, "largest_atomic_spin_moment_μB": 3.95}, "measured": ["The calculation began from the structure of COD 9008044 (Zeitschrift fur Kristallographie 89 182 1934)."], "notes_on_the_results": {"notes": ["Relaxed MnS₂: space group Pa-3, 12 atoms in the primitive cell, 17.96 Å³ per atom, 3.67 g/cm³", "Neighbours: Mn has 6 S at 2.54 Å [MnS₆ octahedron, angles 87 to 93°]. S has 1 S at 2.11 Å and 3 Mn at 2.54 Å.", "Formation energy: −0.342 eV per atom, from α-Mn (space group I-43m, taken as ferrimagnetic, unlike the real metal) and orthorhombic S₈ (space group Fddd).", "Magnetism: undecided, since the states that were compared may fill their orbitals differently. The results here are for the one that ends lowest, which is antiferromagnetic, with no net moment. Spins are opposed in 2/3 of the Mn–Mn pairs at 4.24 Å and in 1/3 at 6.00 Å. The moments within atomic spheres, whose radii are about 0.4 of each atom's shortest bond and so grow with it, are Mn ±3.95 μB.", "This is the lowest state found from 15 collinear starts. On the structure relaxed from parallel spins, rougher runs with fewer k-points give the states these energies in meV per Mn, by the share of Mn–Mn pairs that are opposed: this order (2/3 at 4.31 Å and 1/3 at 6.10 Å), −188; 2/3 at 4.31 Å and none at 6.10 Å, −180; half at 4.31 Å and all at 6.10 Å, −162; half at 4.31 Å and 2/3 at 6.10 Å, −159; parallel, 0. With each relaxed and with the full k-points, this state lies 217 meV per Mn below parallel spins. The list leaves out further states, from −133 up.", "The starting symmetry leaves electrons in a partly filled degenerate level, which this order's lower symmetry splits. Parallel spins weren't found with it split alike, so the difference between the two isn't a coupling of spins alone, and isn't counted as one.", "This order shifts atoms by up to 0.03 Å, which is averaged out in the structure above. Before that averaging, Mn has 6 S at 2.50 to 2.58 Å.", "Band gap (PBE): 0.27 eV, indirect. The least direct gap is 0.47 eV. That is in the zone of the magnetic cell, which is twice as large as the crystal's primitive cell and folds its bands."]}, "run_times": {"this_calculation": ["The learned potential PET-OMat, first guess at the structure, which DFT may not use (12 atoms): 10 s on 4 vCPUs (Intel Xeon).", "VASP, PBE single point, 16 runs (12 atoms, spin-polarised): from 27 s (3×3×3 k-mesh, light settings) to 3.3 min (256 k-points) on 16 vCPUs, summing to 19 min.", "VASP, PBE single point, 7 runs (24 atoms, spin-polarised): from 2.3 min (54 k-points, light settings) to 5.5 min (128 k-points) on 32 vCPUs (AMD EPYC), summing to 25 min.", "The learned potential PET-OMat, finite-difference Hessian to precondition DFT's relaxation, 3 runs: from 9 s to 12 s (both of those: 12 atoms) on 4 vCPUs (Intel Xeon), summing to 31 s.", "VASP, PBE relaxation, 2 runs (12 atoms, 5×5×5 k-mesh, spin-polarised, 3 steps): 2.2 to 5.2 min each on 16 vCPUs (Intel Xeon).", "VASP, PBE relaxation (24 atoms, 24 k-points, spin-polarised, 3 steps): 9.4 min on 32 vCPUs (AMD EPYC).", "VASP, PBE single point with band energies (24 atoms, 128 k-points, bands at 154 k-points, spin-polarised): 25 min on 32 vCPUs (Intel Xeon).", "Together these used 38 vCPU-hours."]}}